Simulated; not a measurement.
{"formula": "Sm3InS6", "space_group": "Pnnm", "property": "refractive index and optical absorption", "method": {"name": "r²SCAN by independent particles, moved to HSE06's gap, without excitons, local fields, phonons or spin–orbit coupling", "program": "our DFT code"}, "notes": ["The 4f electrons of Sm are held in the core, so every transition from or to them is missing, and the real crystal can absorb light below these onsets.", "Spin–orbit coupling, which is left out, may lower the onsets.", "The onsets share the error of HSE06's gap. In our tests on six semiconductors with 4f electrons in the core, HSE06's gap was narrower than the measured one, mostly an edge of absorption, by 0.35 eV on average and by up to 0.6.", "The remaining notes are on the crystal's structure and ground state.", "Sm is calculated as trivalent, with its 4f electrons held in the core, so their moment and levels are left out. Its PAW file is pslibrary's, regenerated with an added f projector that was set by agreement with VASP.", "Sm's empty 4f level may really lie below the conduction band, and narrow the gap.", "The gap in r²SCAN is typically 20 to 30% too narrow, by our tests."], "caution": "Some of these results are doubtful; see the notes after them.", "structure": {"cell": {"a": 13.709, "b": 16.65, "c": 3.918}, "sites": [["Sm", "4g", 0.2482, 0.1059, 0], ["Sm", "4g", 0.311, 0.8538, 0], ["Sm", "4g", 0.4597, 0.2768, 0], ["In", "2a", 0, 0, 0], ["In", "2c", 0, 0.5, 0], ["S", "4g", 0.1114, 0.2528, 0], ["S", "4g", 0.1121, 0.885, 0], ["S", "4g", 0.182, 0.7135, 0], ["S", "4g", 0.1896, 0.4801, 0], ["S", "4g", 0.4054, 0.584, 0], ["S", "4g", 0.4794, 0.1034, 0]], "relaxed_in": "r²SCAN", "starting_structure": "a measured one from the Crystallography Open Database"}, "values": {"refractive_index_at_long_wavelengths": 2.67, "electronic_permittivity": 7.11, "refractive_index_at_589_nm": 2.91, "refractive_index_at_589_nm_by_polarisation": {"along a": 2.85, "along b": 2.98, "along c": 2.89}, "birefringence_at_long_wavelengths": 0.068, "birefringence_at_589_nm": 0.137, "abbe_number": null, "onset_of_direct_absorption_at_1_per_μm_eV": 2.33, "onset_above_band_gap_eV": 0.58, "onset_of_direct_absorption_at_10_per_μm_eV": 3.32, "direct_absorption_at_589_nm_per_μm": 0.36, "efficiency_of_an_ideal_solar_cell_0.5_μm_thick_by_direct_absorption_percent": 14.1}, "ground_state": {"method": "r²SCAN", "program": "our DFT code", "energy_above_hull_meV_per_atom": 0, "magnetic_order_without_4f_moments": "none"}, "notes_on_the_results": {"notes": ["Every transition is moved up by 0.47 eV, which makes the least direct gap 1.75 eV, as in HSE06. That is also its band gap.", "The transition across r²SCAN's least direct gap, at Γ, is forbidden or nearly so: its Kane energy 2|p|²/m is under 0.01 eV. The first transition at that point whose mean Kane energy is 1 eV or more lies 0.79 eV higher.", "Direct absorption that is under 1 per μm, but can still matter in a thick piece, begins at the least direct gap of 1.75 eV.", "Some polarisation reaches 1 per μm at 2.16 eV, and at 2.42 eV all of them do, a spread of 0.26 eV. By axis, it is first reached at 2.36 eV along a, 2.16 eV along b and 2.42 eV along c.", "Up to 9 eV, the mean ε₂, smoothed by 0.1 eV, has a peak of 12 at 5.5 eV.", "Light of 589 nm lies above the direct gap, so the index there is the real part of a complex one, which we haven't tested and which can change fast with the wavelength. The mean index rises by 0.2209 from 656 to 486 nm, for an Abbe number of 8.6, which doesn't count, since the crystal absorbs at or near those wavelengths.", "Sunlight (AM1.5G) offers 21.2 mA/cm² above the band gap of 1.75 eV, of which a film 500 nm thick on a mirror, with no reflection at its front, absorbs 10.7. With only the radiative loss of a perfect absorber with that gap, a film's efficiency would be 14.1%."], "on_the_method": {"known_error": "We have no test with 4f electrons held in the core, and in our tests on 54 other crystals with direct gaps over 1.2 eV, it missed the refractive index measured below the gap by 3% on average."}}, "run_times": {"this_property": ["Our DFT code, HSE06 single point with band energies (40 atoms, 10 k-points, bands at 7 k-points): 11 min on 32 vCPUs (AMD EPYC).", "Our DFT code, r²SCAN single point with independent-particle optics, 2 runs (40 atoms, 24 k-points): 33 s (1 k-point for the optics, 117 empty bands) and 13 min (226 empty bands, k·p interpolation between the k-points) on 16 vCPUs (AMD EPYC).", "Together these used 9.4 vCPU-hours."]}}